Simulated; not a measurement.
{"material": "amorphous La₅₄Hf₄₆ oxide", "nominal_atomic_percent": {"Hf": 16.85, "La": 19.78, "O": 63.37}, "how_its_cells_were_made": "The learned potential PET-MAD-S 1.6 cooled 6 melts of about 101 atoms (starting temperature 4300 to 4500 K) at 94 to 99 K/ps, with its pressure corrected to DFT's, to 45% of their starting temperature, and then to 300 K in a few ps. VASP, in r²SCAN+rVV10 without spin, then relaxed each glass's atoms and volume at 0 K. Springs kept the hot anions from pairing. So fast a quench leaves more disorder than a real glass has, and the composition may really crystallise or unmix.", "cell": "Number 4 of 6. One cell's values scatter about the glass's.", "atoms_in_the_cell": {"Hf": 17, "La": 20, "O": 64}, "structure": {"method": "A learned potential's quench, last relaxed in r²SCAN+rVV10 by our DFT code.", "cubic_cell_side_angstrom": 11.519, "positions_angstrom": {"Hf": [[10.34, 7.41, 4.37], [4.84, 9.67, 0.96], [3.44, 10.48, 3.65], [9.08, 2.2, 1.21], [2.72, 6.54, 4.24], [8.27, 6.34, 6.49], [5.9, 8.28, 9.68], [7.31, 7.43, 0.95], [1.1, 7.47, 6.93], [9.39, 0.87, 8.24], [1.03, 1.63, 8.3], [9.89, 3.61, 9.48], [4.26, 2.98, 8.84], [0.31, 0.23, 11.08], [7.86, 9.8, 7.44], [1.42, 5.07, 9.83], [4.52, 5.59, 7.51]], "La": [[8.02, 9.78, 4.04], [10.02, 7.1, 9.37], [7.21, 3.36, 7.28], [6.54, 4.88, 3.7], [3.74, 6.35, 0.53], [0.47, 4.75, 2.04], [0.54, 1.15, 2.88], [1.97, 9.12, 9.7], [11.5, 10.42, 5.69], [5.69, 0.6, 5.85], [6.3, 0.43, 10.04], [3.27, 2.5, 0.61], [8.86, 2.16, 4.6], [8.96, 10.15, 0.15], [0.81, 8.74, 2.09], [4.43, 8.78, 6.42], [11.35, 4.28, 6.42], [6.67, 4.28, 11.18], [3.12, 3.15, 4.76], [5.96, 1.14, 2.31]], "O": [[2.33, 8.99, 7.4], [7.53, 5.67, 1.73], [6.23, 2.81, 4.98], [0.06, 9.79, 11.45], [1.46, 2.29, 6.45], [7.71, 0.81, 0.54], [1.41, 10.58, 3.66], [10.91, 5.16, 10.39], [3.08, 6.58, 6.35], [4.17, 8.64, 10.72], [9.74, 2.66, 7.25], [7.64, 2.87, 2.43], [10.39, 0.59, 1.06], [10.76, 1.54, 9.84], [2.13, 6.66, 2.28], [8.15, 2.25, 9.26], [6.59, 9.52, 11.22], [4.85, 0.11, 0.39], [8.66, 10.71, 9.21], [1.33, 4.99, 4.62], [8.95, 5.06, 8.35], [2.96, 9.59, 1.67], [8.13, 8.99, 1.92], [4.87, 4.32, 1.15], [5.85, 4.42, 8.79], [0.91, 5.8, 7.93], [7.86, 7.81, 8.02], [10.39, 2.89, 2.67], [3.83, 1.06, 3.48], [5.41, 7.75, 1.6], [5.99, 9.95, 8.5], [8.83, 7.86, 11.1], [5.38, 10.36, 2.83], [1.47, 11.42, 9.47], [1.68, 6.93, 10.56], [6.29, 6.61, 10.8], [5.18, 2.51, 10.6], [6.56, 9.78, 5.88], [2.54, 2.29, 9.54], [10.86, 6.66, 2.69], [7.43, 0.47, 3.97], [8.29, 7.23, 4.69], [0.01, 8.45, 8.3], [10.44, 9.23, 3.65], [0.31, 3.5, 8.69], [1.97, 4.4, 0.16], [4.74, 7.39, 8.36], [5.42, 1.55, 8.01], [3.52, 8.44, 4.25], [1.91, 3.02, 2.67], [10.39, 6.6, 6.34], [4.08, 3.7, 6.88], [11.17, 0.28, 7.53], [9.07, 3.57, 11.37], [3.39, 4.95, 9.19], [8.59, 4.54, 5.49], [6.29, 5.77, 6.41], [7.93, 0.47, 6.91], [10.51, 0.62, 4.57], [1.62, 0.86, 0.78], [3.8, 10.85, 5.6], [0.83, 7.82, 4.95], [9.37, 9.51, 6.18], [4.19, 5.23, 4.05]]}}, "density": {"method": "The volume that VASP's r²SCAN+rVV10 gave after the learned potential's quench.", "known_error": "It was 4% from the measured density (root mean square) in 45 oxide glasses and dense films.", "g_per_cm3": 7.43}, "thermal_conductivity": {"method": "Calculated by the harmonic theory of Allen and Feldman, in r²SCAN+rVV10 without spin, by our plane-wave PAW DFT code. That relaxed the cell's atoms again at its volume, to 0.003 eV/Å, and found its force constants by perturbation theory, at 500 eV and Γ. They were interpolated to 4×4×4 wavevectors, with the long-ranged forces of the Born charges. A mode's diffusivity sums its couplings to the others by the heat flux, and we gave that sum's delta function a Gaussian's standard deviation of 0.91 meV, which is four spacings of the lower half of the modes. The modes have Bose–Einstein statistics, and the structure is frozen at every temperature. Anharmonicity, the long free paths of sound waves, any electrons' heat and a film's interfaces are left out.", "known_error": "It usually reads low, and it failed its check on films. For about 55 bulk oxide glasses at room temperature, it gave a median 0.8 of the measured value, and 0.65 to 1.1 for eight in ten. About a quarter of those were measured as diffusivities, which we multiplied by our own heat capacities. For 19 oxide and nitride films the median was 0.8 too, but that range was 0.5 to 1.6, and it predicted the changes between one laboratory's films no better than assuming none. In–Zn and In–Ga–Zn oxides read 0.45 to 0.75, and no oxide of Hf or Zr could be checked. Other temperatures are nearly unchecked, and the cold values can be much lower still, as Si₃N₄'s was at 100 K.", "cautions": ["Some of these results are doubtful; see the notes after them."], "at_300_k_w_per_m_k": 0.735, "along_x_y_and_z_at_300_k_w_per_m_k": [0.768, 0.769, 0.67], "by_temperature_w_per_m_k": {"100 K": 0.413, "150 K": 0.542, "200 K": 0.632, "250 K": 0.693, "300 K": 0.735, "400 K": 0.786, "500 K": 0.813, "600 K": 0.829}, "notes_on_the_results": {"cautions": ["In this cell, some interpolated modes away from Γ are imaginary, and are left out."]}}, "dielectric_response": {"method": "Perturbation theory in r²SCAN+rVV10 by our DFT code, on a shifted 2×2×2 mesh, with the ions' part from the harmonic modes at Γ. One soft mode can dominate that part in a cell.", "known_error": "These weren't themselves checked against measurements. In 356 oxide cells both constants were a median 2% above those of a method in VASP, whose static constant erred by about 25% against measured oxides. That one was 1.6 to 1.8 times too high for five of nine films with much La or Zr, and only 0.4 to 0.6 of the four highest measured constants, those of Nb₂O₅, SrTa₂O₆, LaLuO₃ and a bismuth borate.", "electronic_dielectric_constant": 4.19, "static_dielectric_constant": 25.8, "mean_born_charges_e": {"Hf": 4.73, "La": 4.15, "O": -2.55}}, "run_times": ["r²SCAN+rVV10 relaxation, perturbation theory with a field and Allen–Feldman sums in our DFT code (101 atoms): 1,001 s on 16 vCPUs (AMD EPYC)."]}